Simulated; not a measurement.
{"formula": "C5H15Cl2NPW", "space_group": "P-1", "property": "Bader charges", "method": {"name": "r²SCAN+rVV10, with Bader's analysis of the density", "program": "our DFT code", "known_error": "In our tests on over 100 crystals, our DFT code's and VASP's mean charges of an element differed by 0.01 e in the median, and by about 0.3 e at most, in perchlorates, where our DFT code's match a calculation with all the electrons."}, "notes": ["Sites are numbered by element in the order of the structure's list, and are given only where an element's atoms differ by 0.05 e or more.", "A Bader charge is not an oxidation state: in a salt it's usually smaller, and in an alloy it also counts how the atoms share the space.", "Our own script averages the atoms' charges, and gives any maximum of the density on a bond between two like atoms of a non-metal or metalloid to those atoms.", "The values leave out spin–orbit coupling.", "The remaining notes are on the crystal's structure and ground state.", "In a crystal of molecules, the gap in r²SCAN+rVV10 was typically 35 to 45% narrower than by G₀W₀ in our tests."], "structure": {"cell": {"a": 7.284, "b": 8.831, "c": 9.176, "alpha": 105.78, "beta": 108.31, "gamma": 94.75}, "sites": [["N", "2i", 0.2021, 0.2995, 0.4907], ["H", "2i", 0.0634, 0.2843, -0.0104], ["H", "2i", 0.0804, 0.0597, 0.4373], ["H", "2i", 0.1022, 0.985, 0.8661], ["H", "2i", 0.1804, 0.4444, 0.174], ["H", "2i", 0.2038, 0.2462, 0.1701], ["H", "2i", 0.2444, 0.9512, 0.0478], ["H", "2i", 0.2523, 0.4856, 0.9], ["H", "2i", 0.2746, 0.089, 0.3663], ["H", "2i", 0.3312, 0.3719, 0.5136], ["H", "2i", 0.3016, 0.6586, 0.0717], ["H", "2i", 0.3223, 0.161, 0.7233], ["H", "2i", 0.343, 0.9453, 0.8916], ["H", "2i", 0.3809, -0.0105, 0.604], ["H", "2i", 0.4359, 0.6509, 0.9376], ["H", "2i", 0.5156, 0.1827, 0.6466], ["W", "2i", 0.0463, 0.6355, 0.5289], ["C", "2i", 0.1046, 0.3202, 0.1209], ["C", "2i", 0.2099, 0.9171, 0.9169], ["C", "2i", 0.2243, 0.1331, 0.4685], ["C", "2i", 0.2936, 0.6156, 0.9461], ["C", "2i", 0.37, 0.1153, 0.6206], ["P", "2i", 0.1121, 0.7028, 0.8249], ["Cl", "2i", 0.0823, 0.7186, 0.3093], ["Cl", "2i", 0.4043, 0.6751, 0.6309]], "relaxed_in": "r²SCAN+rVV10", "starting_structure": "a measured one from the Crystallography Open Database"}, "values": {"mean_charges_e": {"N": -1.18, "H": 0.07, "W": 1.41, "C": -0.35, "P": 1.77, "Cl": -0.67}, "charges_of_unlike_sites_e": {"H1": 0.06, "H2": 0.01, "H3": 0.05, "H4": 0.08, "H5": 0.06, "H6": 0.04, "H7": 0.08, "H8": 0.02, "H9": 0.43, "H10": 0.06, "H11": 0.01, "H12": 0.06, "H13": 0.04, "H14": 0.07, "H15": 0.03, "C1": -0.71, "C2": -0.67, "C3": 0.37, "C4": -0.69, "C5": -0.04}, "mean_basin_volumes_Å3": {"N": 13.2, "H": 6.7, "W": 16.4, "C": 11.3, "P": 10.3, "Cl": 30.9}}, "ground_state": {"method": "r²SCAN+rVV10", "program": "our DFT code", "energy_above_hull_meV_per_atom": 82, "magnetic_order": "none"}, "notes_on_the_results": {"notes": ["The basins leave out 2% of the cell, where the density is under 0.001 electrons per bohr³."]}, "run_times": {"this_property": ["Our DFT code, r²SCAN+rVV10 single point with Bader charges (50 atoms, 80 k-points): 31 s on 16 vCPUs (AMD EPYC)."]}}